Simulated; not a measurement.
{"formula": "Ba2FeScAsO3", "space_group": "P4/nmm", "property": "band gap", "method": {"name": "HSE06, without phonons or spin–orbit coupling", "program": "dft", "known_error": "In our tests on 44 magnetic insulators of 3d metals, HSE06 missed the measured gap, mostly an edge of absorption, by 0.7 eV on average, and was usually too wide."}, "notes": ["Whether the gap is direct is judged in the zone of the magnetic cell, which is twice as large as the crystal's primitive cell and folds its bands.", "HSE06 can hold up moments and open a false gap in a compound that is really a metal, as many with one d electron or a mixed valence are.", "The remaining notes are on the crystal's structure and ground state.", "In square sheets of Fe in tetrahedra, r²SCAN gives moments that are too large, and often a gap. Real crystals with such sheets are mostly metals, with smaller moments or, as in FeSe and LiFeAs, no magnetic order.", "r²SCAN can choose the wrong magnetic order, or give one to a crystal that really has none."], "caution": "The crystal's structure or ground state is in some doubt; see the notes after the results.", "structure": {"origin_choice": 2, "cell": {"a": 4.147, "c": 16.851}, "sites": [["Ba", "2c", 0.25, 0.25, 0.1878], ["Ba", "2c", 0.25, 0.25, 0.4144], ["Fe", "2a", 0.75, 0.25, 0], ["Sc", "2c", 0.25, 0.25, 0.6889], ["As", "2c", 0.25, 0.25, 0.9198], ["O", "2c", 0.25, 0.25, 0.5718], ["O", "4f", 0.75, 0.25, 0.2914]], "relaxed_in": "r²SCAN", "starting_structure": "a calculated one from the Materials Project"}, "values": {"band_gap_eV": 1.4, "gap_type": "direct", "least_direct_gap_eV": 1.4}, "ground_state": {"method": "r²SCAN", "program": "dft", "energy_above_hull_meV_per_atom": 0, "band_gap_eV": 0.59, "magnetic_order": "antiferromagnetic"}, "notes_on_the_results": {"notes": ["The remaining notes are on the crystal's structure and ground state.", "In its magnetic order, a distortion strains the crystal by up to 0.5%, which is averaged out in the structure that is given."]}, "run_times": {"this_property": ["HSE06 single point with band energies (32 atoms, 25 k-points, bands at 5 k-points, spin-polarised): 75 s on 32 vCPUs (AMD EPYC)."]}}